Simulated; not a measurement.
{"formula": "Bi3SbO7", "space_group": "P-1", "property": "lattice thermal conductivity", "of": {"temperature_K": 300}, "method": {"name": "the phonons' Boltzmann equation by relaxation times, with three-phonon and isotope scattering, and wave-like tunnelling between branches, on forces from r²SCAN", "program": "The DFT code and phono3py 4.13, with our own scripts for the force constants", "known_error": "In our tests near 300 K, some in PBEsol, crystals that were too anharmonic for this method or had imaginary modes came out at 0.3 to 4 times the measured value."}, "notes": ["An element's sites are numbered in the order in which the structure lists them.", "Wavevectors q are in the reciprocal axes of the conventional cell.", "The vibrations are calculated without spin–orbit coupling, which can shift them with such heavy atoms.", "The remaining notes are on the crystal's structure and ground state.", "With spin–orbit coupling a gap in r²SCAN is usually too narrow, so it needn't be nearer the real one than the gap without."], "caution": "Some of these results are doubtful; see the notes after them.", "structure": {"cell": {"a": 6.643, "b": 7.032, "c": 7.62, "alpha": 73.5, "beta": 89.24, "gamma": 75.84}, "sites": [["Bi", "2i", 0.2611, 0.543, 0.3678], ["Bi", "2i", 0.2647, 0.4962, 0.8777], ["Bi", "2i", 0.4883, 0.009, 0.2557], ["Sb", "1a", 0, 0, 0], ["Sb", "1b", 0, 0, 0.5], ["O", "2i", 0.0942, 0.9279, 0.2687], ["O", "2i", 0.1118, 0.7026, 0.6189], ["O", "2i", 0.1141, 0.7017, 0.0355], ["O", "2i", 0.2738, 0.0576, 0.524], ["O", "2i", 0.2741, 0.0499, 0.9424], ["O", "2i", 0.4703, 0.3775, 0.1839], ["O", "2i", 0.4722, 0.3381, 0.6371]], "relaxed_in": "r²SCAN", "starting_structure": "a measured one from the Crystallography Open Database"}, "values": {"conductivity_W_per_m_K": null}, "ground_state": {"method": "r²SCAN", "program": "dft", "energy_above_hull_meV_per_atom": 0, "magnetic_order": "none"}, "notes_on_the_results": {"notes": ["The conductivity isn't settled, since the fitted force constants give imaginary phonons, among them one of 2i cm⁻¹ at q = (0, 1/2, 0) (in the Brillouin zone of P-1), with 63% of its kinetic energy on Bi (30% on Bi1 and 23% on Bi3), 21% on Sb (11% on Sb2 and 11% on Sb1) and 15% on O, which may be the fit's error or a real instability.", "With the imaginary modes simply left out, phono3py gives 1.7 W/(m K) at 300 K, as a mean over directions, with principal values from 0.99 to 2.3. That is by relaxation times and tunnelling, and without four-phonon scattering. It may be far off, and counts as no value. In our test in DFT, five real crystals with modes of up to 110i cm⁻¹ came out at 0.3 to 1.9 times their measured conductivities.", "Its harmonic spectrum, by frozen waves, leaves it unsettled whether any mode is imaginary. The lowest came out at 6i cm⁻¹ at q = (0, 1/2, 0).", "The remaining notes are on the crystal's structure and ground state.", "Without spin–orbit coupling, a wide gap in r²SCAN of an oxide of Bi is typically within about 10% of the measured edge of absorption."]}, "run_times": {"this_property": ["Drawing of randomly displaced supercells: 4 s on 4 vCPUs (Intel Xeon).", "r²SCAN single point, 14 runs: from 18 s (66 atoms, 2 k-points) to 39 s (88 atoms, 2 k-points) on 4 vCPUs (AMD EPYC), summing to 7.4 min.", "r²SCAN single point, 132 runs: from 9 s (66 atoms, 4 k-points) to 43 s (110 atoms, 2×2×2 k-mesh) on 16 vCPUs (AMD EPYC), summing to 42 min.", "r²SCAN DFPT permittivity and Born charges with their ground state (22 atoms, 48 k-points, further k-points of its own for the field's response): 4 s on one H100 GPU.", "phono3py, harmonic phonons, after a fit of force constants to given forces (22 atoms, 343 q-points): 12 min on 16 vCPUs (Intel Xeon).", "phono3py, phonon Boltzmann transport by relaxation times with three-phonon scattering, after a fit of force constants to given forces (22 atoms, 343 q-points): 15 min on 16 vCPUs (Intel Xeon).", "Together these used 19 vCPU-hours and 4 s of an H100."]}}